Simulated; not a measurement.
{"formula": "CaFe2F10", "space_group": "Pc", "property": "electronic permittivity and Born charges", "method": {"name": "HSE06 perturbation theory, with the ions held, on the structure from r²SCAN+U (U = 2.5 eV on Fe), in its magnetic order", "program": "dft", "known_error": "In our tests of HSE06 on 15 magnetic insulators, beside four in which it gave no value or didn't finish, the electronic permittivity was typically 6% from the measured one, and no crystal's mean error was much over 10%, except in two compounds of Eu, whose values were 20 and 51% too high."}, "notes": ["The indices and the reflectance, at normal incidence, hold well below the gap and above the vibrations, and the polarisability is by Clausius and Mossotti's relation. A single permittivity is a mean over directions, and the single index and the reflectance follow from the mean electronic permittivity. The principal indices are listed lowest first, and the birefringence is their spread.", "Tensors have x along a and y in the plane of a and b, and a Born tensor is that of the atom at its site's listed position, with a row for each direction of the field. An element's sites are numbered in the structure's order.", "The structure's stability wasn't tested in HSE06.", "The remaining notes are on the crystal's structure and ground state.", "In our tests on five chlorides and bromides, the gap in r²SCAN with a U was up to 1.5 eV too narrow. We have tested no fluoride, whose gap may be several eV too narrow.", "r²SCAN+U can choose the wrong magnetic order, or give one to a crystal that really has none."], "caution": "Some of these results are doubtful; see the notes after them.", "values": {"electronic_permittivity": 2.41, "refractive_index": 1.55, "principal_refractive_indices": [1.55, 1.552, 1.556], "birefringence": 0.006, "reflectance_below_the_gap": 0.047, "electronic_polarisability_Å3_per_formula_unit": 14.3, "electronic_permittivity_tensor": [[2.42, 0, 0.01], [0, 2.41, 0], [0.01, 0, 2.41]], "born_charges_e": [{"site": "Ca", "mean": 2.71, "tensor": [[2.77, -0.22, 0.15], [0.07, 3.02, -0.07], [0.2, -0.11, 2.34]]}, {"site": "Fe1", "mean": 3.47, "tensor": [[3.42, 0.08, -0.13], [-0.12, 3.24, -0.11], [-0.1, -0.49, 3.75]]}, {"site": "Fe2", "mean": 3.74, "tensor": [[3.52, -0.19, -0.34], [-0.01, 3.39, -0.26], [-0.41, 0.04, 4.31]]}, {"site": "F1", "mean": -0.92, "tensor": [[-0.94, 0.51, -0.25], [0.46, -0.93, 0.45], [-0.13, 0.42, -0.88]]}, {"site": "F2", "mean": -0.93, "tensor": [[-0.94, 0.6, 0.03], [0.61, -1.16, 0.03], [-0.07, 0.12, -0.71]]}, {"site": "F3", "mean": -0.66, "tensor": [[-0.94, -0.39, -0.07], [-0.42, -0.58, -0.1], [-0.07, -0.13, -0.46]]}, {"site": "F4", "mean": -1.18, "tensor": [[-0.8, 0.15, 0.62], [0.13, -0.68, 0.05], [0.61, -0.05, -2.07]]}, {"site": "F5", "mean": -1.07, "tensor": [[-1.05, -0.69, -0.14], [-0.75, -1.42, -0.35], [-0.22, -0.35, -0.73]]}, {"site": "F6", "mean": -0.67, "tensor": [[-0.59, -0.42, -0.17], [-0.36, -0.82, -0.26], [-0.19, -0.29, -0.6]]}, {"site": "F7", "mean": -1.27, "tensor": [[-0.75, -0.02, 0.8], [0, -0.54, -0.02], [0.8, -0.02, -2.5]]}, {"site": "F8", "mean": -1.07, "tensor": [[-1.5, -0.83, -0.26], [-0.8, -1.06, -0.28], [-0.17, -0.24, -0.64]]}, {"site": "F9", "mean": -1.09, "tensor": [[-0.73, 0.52, -0.32], [0.49, -1.35, 0.69], [-0.3, 0.63, -1.2]]}, {"site": "F10", "mean": -1.06, "tensor": [[-1.48, 0.84, 0.09], [0.76, -1.1, -0.09], [0.06, -0.02, -0.61]]}]}, "structure": {"cell": {"a": 5.332, "b": 9.902, "c": 7.626, "beta": 111.4}, "sites": [["Ca", "2a", 0, 0.2354, 0], ["Fe", "2a", 0.3495, 0.0082, 0.3514], ["Fe", "2a", 0.5781, 0.498, 0.6271], ["F", "2a", 0.0707, 0.1236, 0.2931], ["F", "2a", 0.119, 0.1272, 0.7597], ["F", "2a", 0.2952, 0.4019, 0.5893], ["F", "2a", 0.3278, 0.0545, 0.092], ["F", "2a", 0.3734, 0.3537, 0.0296], ["F", "2a", 0.5686, 0.1378, 0.4524], ["F", "2a", 0.5816, 0.4496, 0.3788], ["F", "2a", 0.628, 0.1045, 0.8846], ["F", "2a", 0.7944, 0.3586, 0.7378], ["F", "2a", 0.8687, 0.3984, 0.1611]], "relaxed_in": "r²SCAN+U (U = 2.5 eV on Fe)", "starting_structure": "a calculated one from the Materials Project"}, "ground_state": {"method": "r²SCAN+U", "program": "dft", "energy_above_hull_meV_per_atom": 8, "magnetic_order": "antiferromagnetic"}, "notes_on_the_results": {"notes": ["Where the gap without exact exchange is narrow or closed, as it is here, HSE06's electronic permittivity can be far off."]}, "run_times": {"this_property": ["HSE06 single point (26 atoms, 24 k-points, spin-polarised): 15 min on 16 vCPUs (Intel Xeon).", "HSE06 DFPT permittivity and Born charges with their ground state (26 atoms, 24 k-points, further k-points of its own for the field's response, spin-polarised): 27 min on 32 vCPUs (Intel Xeon).", "Together these used 19 vCPU-hours."]}}